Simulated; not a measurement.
{"formula": "C10H10N4O2S2", "space_group": "P-1", "property": "spin–orbit splittings at the band edges", "method": {"name": "r²SCAN with spin–orbit coupling", "program": "dft", "known_error": "In our tests on 11 semiconductors with no atom heavier than tellurium, r²SCAN's split-off energies were typically 5% under the measured ones (in Carrier and Wei, arXiv:cond-mat/0403409), while its gaps are usually too narrow, and its spin splittings have had only one test against measurement (Sakano et al., arXiv:1205.3005)."}, "notes": ["The bands, and so the gap, were made self-consistent with spin–orbit coupling, with no atom moved.", "The crystal has an inversion, which with time reversal keeps every level twofold, so no band's spins are split.", "Coordinates of k are in the reciprocal axes of the conventional cell.", "The remaining notes are on the crystal's structure and ground state.", "In a crystal of molecules, the gap in r²SCAN+rVV10 was typically 35 to 45% narrower than by G₀W₀ in our tests."], "structure": {"cell": {"a": 6.908, "b": 8.23, "c": 10.885, "alpha": 74.77, "beta": 80.57, "gamma": 86.23}, "sites": [["C", "2i", 0.1366, 0.1625, 0.3547], ["C", "2i", 0.1568, 0.0129, 0.1762], ["C", "2i", 0.1731, 0.8389, 0.2043], ["C", "2i", 0.2105, 0.1163, 0.0516], ["C", "2i", 0.2447, 0.7622, 0.1061], ["C", "2i", 0.2479, 0.4155, 0.8597], ["C", "2i", 0.2777, 0.0364, 0.9537], ["C", "2i", 0.2936, 0.8618, 0.9812], ["C", "2i", 0.2927, 0.431, 0.4809], ["C", "2i", 0.363, 0.2496, 0.5028], ["H", "2i", 0.1295, 0.7655, 0.3022], ["H", "2i", 0.1098, 0.5728, 0.5579], ["H", "2i", 0.1461, 0.3697, 0.8106], ["H", "2i", 0.2599, 0.6262, 0.1271], ["H", "2i", 0.2292, 0.5517, 0.8427], ["H", "2i", 0.2718, 0.1668, 0.5828], ["H", "2i", 0.3193, 0.1099, 0.8556], ["H", "2i", 0.3468, 0.8035, 0.9033], ["H", "2i", 0.399, 0.3852, 0.8241], ["H", "2i", 0.5138, 0.242, 0.5226], ["O", "2i", 0.1553, 0.4533, 0.5761], ["O", "2i", 0.3559, 0.543, 0.3889], ["N", "2i", 0.0148, 0.7809, 0.5739], ["N", "2i", 0.064, 0.0885, 0.2755], ["N", "2i", 0.1351, 0.9005, 0.7003], ["N", "2i", 0.1782, 0.8238, 0.611], ["S", "2i", 0.1876, 0.3345, 0.0309], ["S", "2i", 0.3834, 0.1721, 0.3604]], "relaxed_in": "r²SCAN+rVV10", "starting_structure": "a measured one from the Crystallography Open Database"}, "values": {"r²SCAN_gap_without_the_coupling_eV": 3.06, "r²SCAN_gap_with_the_coupling_eV": 3.06, "valence_top_at": "zone-boundary point k = (0, 0, 0.5)", "conduction_bottom_at": "zone-boundary point k = (0, 0.5, 0.5)", "valence_spin_splitting_meV": 0, "valence_spin_splitting_coefficient_α_eV_Å": 0, "conduction_spin_splitting_meV": 0, "conduction_spin_splitting_coefficient_α_eV_Å": 0}, "ground_state": {"method": "r²SCAN+rVV10", "program": "dft", "energy_above_hull_meV_per_atom": 277, "magnetic_order": "none"}, "notes_on_the_results": {"notes": ["Without the coupling, neither edge is a threefold level that lies clear of the other bands, so no split-off energy is given.", "The remaining notes are on the crystal's structure and ground state.", "Its volume ends 6% smaller than in the measured structure from which it began. The calculation leaves out thermal and zero-point expansion."]}, "run_times": {"this_property": ["r²SCAN single point, 2 runs (56 atoms): 9 s (18 k-points) and 51 s (72 k-points) on 16 vCPUs (Intel Xeon).", "r²SCAN single point with band energies, 3 runs (56 atoms, 18 k-points): from 10 s (bands at 15 k-points) to 28 s (bands at 45 k-points) on 16 vCPUs, summing to 64 s.", "r²SCAN+SOC single point with band energies (56 atoms, 18 k-points, with a search for the band edges over many further k-points): 50 s on 16 vCPUs (Intel Xeon).", "Together these used 46 vCPU-minutes."]}}